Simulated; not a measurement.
{"formula": "Ba2BiTaO6", "space_group": "R-3", "property": "Seebeck coefficient against doping and temperature", "of": {"carriers": "electrons"}, "method": {"name": "Boltzmann equation at a constant relaxation time, on HSE06's bands with spin–orbit coupling, as our own script fitted them to its levels and r²SCAN's", "program": "The DFT code and BoltzTraP2 26.3.1", "known_error": "In our only tests with gaps over 1 eV in r²SCAN, on three oxides and TiCoSb, whose gaps reach 2.2 eV, it fell short of all 14 measured coefficients, typically by a third."}, "notes": ["BoltzTraP2 interpolated the bands from 245 k-points that symmetry leaves distinct, and misses further points near the edges by about 1 meV.", "Each mass is that of one parabolic band with as many electrons and the same conductivity or Seebeck coefficient.", "The values without an axis are for grains of all orientations side by side.", "While one sign of carrier conducts, the coefficient depends on how the relaxation time changes with energy, and not on its length. The second set of values has scattering in proportion to the density of states, which in doped crystals missed measurements by more, nearly always falling short, and sometimes had the wrong sign.", "The highest power factor is sought among the dopings of 10¹⁷ to 10²¹ per cm³ that give the coefficient the carriers' own sign, and leave the Fermi level within 0.5 eV of the gap.", "Doping only moves the Fermi level in the static crystal's bands, which is crude at 10²¹ per cm³. Phonon drag and polarons are left out, and whether the crystal can be so doped or so heated isn't calculated.", "The remaining notes are on the crystal's structure and ground state.", "With spin–orbit coupling a gap in r²SCAN is usually too narrow, so it needn't be nearer the real one than the gap without."], "structure": {"cell": {"a": 6.094, "c": 14.717}, "sites": [["Ba", "6c", 0, 0, 0.2511], ["Bi", "3a", 0, 0, 0], ["Ta", "3b", 0, 0, 0.5], ["O", "18f", 0.03, 0.4618, 0.2445]], "relaxed_in": "r²SCAN", "starting_structure": "a calculated one from the Materials Project"}, "values": {"net_doping_per_cm3": [1e+18, 1e+19, 1e+20, 1e+21], "seebeck_coefficient_microvolt_per_K": {"300 K": [-512, -317, -144, -50], "600 K": [-621, -424, -236, -95], "900 K": [-686, -489, -295, -129]}, "seebeck_coefficient_with_scattering_by_density_of_states_microvolt_per_K": {"300 K": [-449, -255, -87, -6], "600 K": [-544, -346, -160, -28], "900 K": [-604, -406, -214, -61]}, "seebeck_coefficient_by_axis_microvolt_per_K": {"a": {"300 K": [-513, -318, -146, -51], "600 K": [-624, -427, -239, -97], "900 K": [-690, -492, -298, -131]}, "c": {"300 K": [-510, -314, -141, -47], "600 K": [-616, -418, -230, -91], "900 K": [-680, -482, -289, -124]}}, "conductivity_over_relaxation_time_1e18_per_ohm_m_s": {"300 K": [0.055, 0.55, 5.2, 39], "600 K": [0.048, 0.48, 4.6, 36], "900 K": [0.041, 0.41, 4.0, 32]}, "conductivity_over_relaxation_time_by_axis_1e18_per_ohm_m_s": {"a": {"300 K": [0.051, 0.51, 4.9, 38], "600 K": [0.045, 0.45, 4.4, 35], "900 K": [0.039, 0.39, 3.8, 32]}, "c": {"300 K": [0.063, 0.62, 5.8, 40], "600 K": [0.053, 0.53, 5.0, 37], "900 K": [0.044, 0.44, 4.2, 33]}}, "fermi_level_above_the_conduction_band_bottom_eV": {"300 K": [-0.09, -0.03, 0.06, 0.23], "600 K": [-0.24, -0.12, 0.01, 0.21], "900 K": [-0.42, -0.24, -0.06, 0.18]}, "conductivity_mass_in_electron_masses": {"300 K": [0.51, 0.52, 0.54, 0.72], "600 K": [0.59, 0.59, 0.61, 0.78], "900 K": [0.69, 0.69, 0.71, 0.87]}, "seebeck_mass_in_electron_masses": {"300 K": [1.2, 1.2, 1.2, 1.7], "600 K": [1.3, 1.4, 1.4, 1.7], "900 K": [1.5, 1.5, 1.5, 1.6]}, "highest_power_factor_over_relaxation_time_1e10_W_per_m_K2_s": {"300 K": 11, "600 K": 34, "900 K": 55}, "doping_at_that_power_factor_per_cm3": {"300 K": 2e+20, "600 K": 5e+20, "900 K": 7e+20}, "seebeck_coefficient_at_that_power_factor_microvolt_per_K": {"300 K": -100, "600 K": -125, "900 K": -153}, "gap_of_these_bands_eV": 2.98}, "ground_state": {"method": "r²SCAN", "program": "dft", "energy_above_hull_meV_per_atom": 10, "magnetic_order": "none"}, "notes_on_the_results": {"notes": ["The bands are r²SCAN's, corrected by a fit to HSE06's own levels at 51 k-points. Near the edges the fit misses a point that is left out of it by about 1 meV, on average.", "The bands have a gap of 2.98 eV, against a gap of 2.32 eV in r²SCAN with spin–orbit coupling.", "Within 0.3 eV of their bottom, the conduction bands have minima at the zone-boundary point k = (0.5, 0, 0.5) (3 valleys) and at the zone-boundary point k = (0, 0, 1.5) (one valley, 0.09 eV higher). Here k is in the reciprocal axes of the conventional cell. Valleys with a barrier of under 15 meV between them count as one.", "The remaining notes are on the crystal's structure and ground state.", "Without spin–orbit coupling, a wide gap in r²SCAN of an oxide of Bi is typically within about 10% of the measured edge of absorption."]}, "run_times": {"this_property": ["r²SCAN+SOC single point with band energies, 4 runs (10 atoms, 4×4×4 k-mesh): from 7 s (bands at 6 k-points) to 27 s (bands at 105 k-points) on 16 vCPUs (AMD EPYC), summing to 72 s.", "Gaussian-process model of a hybrid's correction to the bands, 3 runs: 1 to 2 s each on 4 vCPUs, summing to 5 s.", "HSE06+SOC single point with band energies, 2 runs (10 atoms, 3×3×3 k-mesh, light settings): 79 s (bands at 20 k-points) and 2.1 min (bands at 25 k-points) on 16 vCPUs (AMD EPYC).", "BoltzTraP2, band interpolation and Boltzmann transport (10 atoms, 3 bands, 245 irreducible k-points): 6 s on 4 vCPUs (AMD EPYC).", "BoltzTraP2, band interpolation and search for valleys (10 atoms, 3 bands, 245 irreducible k-points): 4 s on 4 vCPUs (AMD EPYC).", "Together these used 76 vCPU-minutes."]}}